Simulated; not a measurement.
{"formula": "C9H10N3O9Sm", "space_group": "P-1", "property": "band gap under pressure", "method": {"name": "r²SCAN+rVV10, from cells of slightly less and more volume with the shape and atoms relaxed, at 0 K", "program": "our DFT code", "known_error": "In our tests of r²SCAN on nine mostly stiff crystals without moments, the gap's dE/d ln V was on average 1.0 eV from the measured one and its dE/dP 7 meV per GPa, though a soft crystal's error per GPa can be many times that; none of those tests used our PAW files with 4f in the core."}, "notes": ["Its molecules, chains or layers are only weakly bound to one another, so the modulus, and any slope per GPa, is rough.", "With 4f held in the core, the band edges are those of the other electrons, and the real crystal may have a 4f level between them.", "The remaining notes are on the crystal's structure and ground state.", "Sm is calculated as trivalent, with its 4f electrons held in the core, so their moment and levels are left out. Its PAW file is pslibrary's, regenerated with an added f projector that was set by agreement with VASP.", "Sm's empty 4f level may really lie below the conduction band, and narrow the gap.", "The gap in r²SCAN+rVV10 is usually too narrow, unless a real 4f level lies inside it."], "structure": {"cell": {"a": 8.037, "b": 9.091, "c": 10.042, "alpha": 66.13, "beta": 73.1, "gamma": 81.78}, "sites": [["Sm", "2i", 0.1172, 0.4494, 0.1985], ["C", "2i", 0.0261, 0.5894, 0.4567], ["C", "2i", 0.0708, 0.7858, 0.8746], ["C", "2i", 0.185, 0.9197, 0.836], ["C", "2i", 0.2237, 0.9495, 0.9518], ["C", "2i", 0.2548, 1.01, 0.6848], ["C", "2i", 0.3329, 0.0701, 0.9201], ["C", "2i", 0.3704, 0.128, 0.6521], ["C", "2i", 0.4092, 0.1564, 0.7673], ["C", "2i", 0.4804, 0.4598, 0.9516], ["O", "2i", -0.0004, 0.7897, 0.7759], ["O", "2i", 0.0086, 0.3237, 0.4676], ["O", "2i", 0.0495, 0.6708, 0.0013], ["O", "2i", 0.0996, 0.6326, 0.3195], ["O", "2i", 0.1816, 0.9603, 0.3761], ["O", "2i", 0.1958, 0.4978, 0.7311], ["O", "2i", 0.3249, 0.431, 0.9728], ["O", "2i", 0.3401, 0.2389, 0.2814], ["O", "2i", 0.3923, 0.5701, 0.1417], ["N", "2i", 0.442, 0.6831, 0.4569], ["N", "2i", 0.4653, 0.2309, 0.5167], ["N", "2i", 0.4738, 0.7253, 0.3078], ["H", "2i", 0.09, 0.0301, 0.3344], ["H", "2i", 0.1279, 0.8566, 0.4378], ["H", "2i", 0.1637, 0.8761, 0.0682], ["H", "2i", 0.2243, 0.9867, 0.597], ["H", "2i", 0.254, 0.4598, 0.8127], ["H", "2i", 0.2779, 0.5609, 0.6376], ["H", "2i", 0.3037, 0.1271, 0.3226], ["H", "2i", 0.3585, 0.0954, 1.0087], ["H", "2i", 0.3987, 0.2449, 0.3527], ["H", "2i", 0.4152, 0.6688, 0.2639]], "relaxed_in": "r²SCAN+rVV10", "starting_structure": "a measured one from the Crystallography Open Database"}, "values": {"gap_slope_with_pressure_meV_per_GPa": -78.3, "gap_slope_with_log_volume_eV": 1.6, "least_direct_gap_slope_with_log_volume_eV": 1.63, "hydrostatic_bulk_modulus_GPa": 20.5}, "ground_state": {"method": "r²SCAN+rVV10", "program": "our DFT code", "energy_above_hull_meV_per_atom": 159, "band_gap_eV": 3.5, "magnetic_order_without_4f_moments": "none"}, "notes_on_the_results": {"notes": ["With 2% less and more volume (steps of 0.02 in ln V), and the shape and atoms relaxed, the pressure changes by +0.44 and −0.38 GPa, which is a bulk modulus of 20.5 GPa. Each 1% of volume changes a by 0.20%, b by 0.56% and c by 0.19%, and the angles too.", "The r²SCAN+rVV10 gap changes by −34 meV when squeezed and by +30 meV when stretched, so dE/d ln V is 1.60 eV and dE/dP is −78.3 meV per GPa.", "The least direct gap changes by −34 meV when squeezed and by +31 meV when stretched, so its dE/d ln V is 1.63 eV and its dE/dP is −79.4 meV per GPa.", "The remaining notes are on the crystal's structure and ground state.", "Its volume ends 6% smaller than in the measured structure from which it began. The calculation leaves out thermal and zero-point expansion."]}, "run_times": {"this_property": ["Our DFT code, r²SCAN+rVV10 relaxation in a fixed cell, 9 runs (64 atoms, 60 k-points): from 30 s (1 step) to 2.3 min (10 steps) on 16 vCPUs (AMD EPYC), summing to 15 min.", "Our DFT code, r²SCAN+rVV10 single point with band energies, 3 runs (64 atoms, 18 k-points, bands at 65 k-points): 27 to 32 s each on 16 vCPUs (AMD EPYC), summing to 88 s.", "Together these used 4.4 vCPU-hours."]}}